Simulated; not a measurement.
{"formula": "Li4CuAt5", "space_group": "R3m", "property": "refractive index and optical absorption", "method": {"name": "r²SCAN+rVV10 by independent particles, moved to HSE06's gap, without excitons, local fields, phonons or spin–orbit coupling", "program": "dft", "known_error": "In our tests on 54 crystals with direct gaps over 1.2 eV, it missed the refractive index measured below the gap by 3% on average, while Abbe numbers were about a quarter too high, and absorption near the edge was often only half the measured."}, "notes": ["If p, d or f levels of At form a band edge, spin–orbit coupling mixes them, which can shrink the spread between polarisations.", "The onsets share the error of HSE06's gap. We have no test against measurement on compounds of Po or At, and in our tests on 56 of Tl, Pb or Bi, HSE06 without spin–orbit coupling missed the measured gap by 0.5 eV on average, and was usually too wide.", "The remaining notes are on the crystal's structure and ground state.", "Nearly all the compounds of At from which the hull is built are copies of like elements' compounds, so a missing competing phase is likelier than usual.", "Spin–orbit coupling, left out unless a result names it, is strong in At. In our r²SCAN tests it raised four astatides' formation energies by 0.2 eV per At atom, lowered KAtF₄'s by as much, and narrowed the astatides' gaps by up to 0.9 eV.", "The gap in r²SCAN+rVV10 is typically 20 to 30% too narrow, by our tests.", "With spin–orbit coupling a gap in r²SCAN+rVV10 is usually too narrow, so it needn't be nearer the real one than the gap without."], "caution": "Some of these results are doubtful; see the notes after them.", "structure": {"cell": {"a": 4.553, "c": 56.582}, "sites": [["Li", "3a", 0, 0, 0], ["Li", "3a", 0, 0, 0.1974], ["Li", "3a", 0, 0, 0.4015], ["Li", "3a", 0, 0, 0.5985], ["Cu", "3a", 0, 0, 0.8003], ["At", "3a", 0, 0, 0.1472], ["At", "3a", 0, 0, 0.3514], ["At", "3a", 0, 0, 0.5484], ["At", "3a", 0, 0, 0.7523], ["At", "3a", 0, 0, 0.9499]], "relaxed_in": "r²SCAN+rVV10", "starting_structure": "a guess, made by putting other elements into another crystal's structure, with its cell estimated from like compounds, by learned potentials and a fit to DFT's volumes"}, "values": {"refractive_index_at_long_wavelengths": 1.99, "electronic_permittivity": 3.98, "refractive_index_at_589_nm": 2.09, "refractive_index_at_589_nm_by_polarisation": {"across c": 2.12, "along c": 2.04}, "birefringence_at_long_wavelengths": 0.035, "birefringence_at_589_nm": 0.081, "abbe_number": null, "onset_of_direct_absorption_at_1_per_μm_eV": 2.49, "onset_above_band_gap_eV": 0.01, "onset_of_direct_absorption_at_10_per_μm_eV": 4.52, "direct_absorption_at_589_nm_per_μm": 0, "efficiency_of_an_ideal_solar_cell_0.5_μm_thick_by_direct_absorption_percent": 12.4}, "ground_state": {"method": "r²SCAN+rVV10", "program": "dft", "energy_above_hull_meV_per_atom": 31, "magnetic_order": "none"}, "notes_on_the_results": {"notes": ["Every transition is moved up by 0.99 eV, which makes the least direct gap 2.47 eV, as in HSE06. That is also its band gap.", "The transition across r²SCAN+rVV10's least direct gap, at Γ, is allowed: its Kane energy 2|p|²/m is 3.41 eV, as a mean over polarisations (5.1 across c and 0.00 along c). That is summed over the 2 transitions within about 0.03 eV of the lowest.", "Some polarisation reaches 1 per μm at 2.48 eV, and at 3.03 eV all of them do, a spread of 0.55 eV. By axis, it is first reached at 2.48 eV across c and 3.03 eV along c.", "Up to 9 eV, the mean ε₂, smoothed by 0.1 eV, has peaks of 0.62 at 2.7 eV, 1.6 at 4.7 eV and 9.3 at 7.2 eV.", "The mean index rises by 0.1734 from 656 to 486 nm, for an Abbe number of 6.3, which doesn't count, since the crystal absorbs at or near those wavelengths.", "Sunlight (AM1.5G) offers 6.5 mA/cm² above the band gap of 2.47 eV, of which a film 500 nm thick on a mirror, with no reflection at its front, absorbs 6.2. With only the radiative loss of a perfect absorber with that gap, a film's efficiency would be 12.4%.", "Spin–orbit coupling, which is left out, narrows the least direct gap by 0.67 eV, and may move the onsets by as much. The absorption at 589 nm could then be much stronger. A solar cell's efficiency could be far from this one."]}, "run_times": {"this_property": ["HSE06 single point with band energies (10 atoms, 49 k-points, bands at 1 k-point): 43 s on 16 vCPUs (Intel Xeon).", "r²SCAN+rVV10 single point with independent-particle optics, 2 runs (10 atoms, 64 k-points): 67 s (1 k-point for the optics, 17 empty bands) and 7.8 min (59 empty bands, k·p interpolation between the k-points) on 4 vCPUs (Intel Xeon).", "Together these used 47 vCPU-minutes."]}}